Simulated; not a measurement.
{"formula": "ScV2Ga4", "space_group": "I4/mmm", "property": "altermagnetism and spin splitting", "method": {"name": "r²SCAN", "program": "dft", "known_error": "Its classing of a given order agreed with a second analysis for all 137 antiferromagnets in our tests, so it is as sure as the calculated order and structure."}, "caution": "The crystal's structure or ground state is in some doubt; see the notes after the results.", "values": {"is_altermagnet": false, "largest_spin_moment_within_a_sphere_μB": 1.57}, "structure": {"cell": {"a": 6.468, "c": 5.24}, "sites": [["Sc", "2a", 0, 0, 0], ["V", "4d", 0, 0.5, 0.25], ["Ga", "8h", 0.3011, 0.3011, 0]], "relaxed_in": "r²SCAN", "starting_structure": "a calculated one from the Materials Project"}, "ground_state": {"method": "r²SCAN", "program": "dft", "energy_above_hull_meV_per_atom": 0, "magnetic_order": "antiferromagnetic"}, "notes_on_the_results": {"notes": ["In the calculated order, spins are opposed in all of the V–V pairs at 2.62 Å. The real crystal's pattern can be another.", "It isn't an altermagnet, since a translation takes one spin's atoms to the other's, which makes the two spins' bands the same at every k-point. None of the orders that were searched is one.", "The remaining notes are on the crystal's structure and ground state.", "Only some starts reach its moments, and DFT often gives such a metal moments that the real one lacks, so this one's may not be real."]}}